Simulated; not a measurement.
{"formula": "Cs2PaOCl5", "space_group": "I4mm", "property": "band gap under pressure", "method": {"name": "r²SCAN+rVV10, from cells of slightly less and more volume with the shape and atoms relaxed, at 0 K", "program": "dft", "known_error": "In our tests of r²SCAN on nine mostly stiff crystals without moments, the gap's dE/d ln V was on average 1.0 eV from the measured one and its dE/dP 7 meV per GPa, though a soft crystal's error per GPa can be many times that."}, "notes": ["The slopes leave out spin–orbit coupling, which can change them.", "The remaining notes are on the crystal's structure and ground state.", "Few compounds of Pa have been made, so a missing competing phase is likelier than usual.", "Where empty 5f levels set the gap, that in r²SCAN+rVV10 can be far narrower than a hybrid functional's, and we haven't tested it against measurement.", "With spin–orbit coupling a gap in r²SCAN+rVV10 is usually too narrow, so it needn't be nearer the real one than the gap without."], "caution": "Some of these results are doubtful; see the notes after them.", "values": {"gap_slope_with_pressure_meV_per_GPa": -22.6, "gap_slope_with_log_volume_eV": 0.31, "least_direct_gap_slope_with_log_volume_eV": 0.28, "hydrostatic_bulk_modulus_GPa": 13.9}, "structure": {"cell": {"a": 7.424, "c": 10.207}, "sites": [["Cs", "4b", 0, 0.5, 0], ["Pa", "2a", 0, 0, 0.237], ["O", "2a", 0, 0, 0.0567], ["Cl", "2a", 0, 0, 0.4943], ["Cl", "8c", 0.2528, 0.2528, 0.2513]], "relaxed_in": "r²SCAN+rVV10", "starting_structure": "a calculated one from the Alexandria database"}, "ground_state": {"method": "r²SCAN+rVV10", "program": "dft", "energy_above_hull_meV_per_atom": 11, "band_gap_eV": 3.64, "band_gap_with_spin_orbit_eV": 3.37, "magnetic_order": "none"}, "notes_on_the_results": {"notes": ["With 2% less and more volume (steps of 0.02 in ln V), and the shape and atoms relaxed, the pressure changes by +0.29 and −0.26 GPa, which is a bulk modulus of 13.9 GPa. Each 1% of volume changes a by 0.34% and c by 0.32%.", "The r²SCAN+rVV10 gap changes by −7 meV when squeezed and by +6 meV when stretched, so dE/d ln V is 0.31 eV and dE/dP is −22.6 meV per GPa.", "The least direct gap changes by −6 meV when squeezed and by +5 meV when stretched, so its dE/d ln V is 0.28 eV and its dE/dP is −20.3 meV per GPa.", "Its elastic constants didn't settle whether the structure is mechanically stable, and these results are for it with its symmetry kept.", "A slope of under 1 eV in the volume is within the method's error, so even its sign is unsure."]}, "run_times": {"this_property": ["r²SCAN+rVV10 relaxation in a fixed cell, 7 runs (9 atoms, 5×5×5 k-mesh): from 6 s (1 step) to 31 s (5 steps) on 16 vCPUs (Intel Xeon), summing to 97 s.", "r²SCAN+rVV10 single point with band energies, 3 runs (9 atoms, bands at 33 k-points): from 20 s (3×3×3 k-mesh) to 22 s (45 k-points) on 4 vCPUs (Intel Xeon), summing to 64 s.", "Together these used 30 vCPU-minutes."]}}